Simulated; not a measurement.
{"formula": "NdV2O6(IO3)", "space_group": "Pbcm", "property": "orbital make-up of the electronic states", "method": {"name": "r²SCAN, with Löwdin's projections of the states", "program": "our DFT code", "known_error": "In our tests on 61 crystals, our DFT code and VASP agreed within 0.05 eV on a centre and 1 point on a share nine times in ten, but another choice of orbitals often changes a share by 10 to 60% of itself, and typically moves a centre by 0.1 eV, or by 0.3 for an early metal's d and 0.7 for a metal's p."}, "notes": ["Our DFT code projects the states on free atoms' orbitals, made orthogonal by Löwdin's method, and our own script averages over energy, so counts and shares are approximate.", "A shell's centre is the mean energy of the middle 80% of its filled states, over all its element's atoms, and its marks are the means around their 10% and 90% points. Its count includes its share of the bonds, so a formally empty shell has one too.", "What a shell has below the lowest energy that is counted, as in the 2s bands of N, O and F, is left out, so its count can be short.", "Energies are from the valence-band top, and states are counted down to −12 eV. A shell may have gaps between its marks, so its centre is a mean and needn't be a level. Weight in a distant band can pull a mark far out, and the centre too.", "The shares of the highest filled and the lowest empty state are means over any states that are degenerate with them. Those within 0.3 eV can differ, since a flatter band nearby can outweigh that state.", "The rest of the states lies in shells that aren't named, such as most elements' outer s, or in no orbital, as between the atoms. Most metals' empty p shells aren't projected on, so their neighbours' counts and shares take in part of that weight.", "The d shell of Nd is wide enough to take in part of the neighbours' states, so its weight in the filled states can be too high.", "These states are calculated without spin–orbit coupling, which would split I 5p.", "The remaining notes are on the crystal's structure and ground state.", "Nd is calculated as trivalent, with its 4f electrons held in the core, so their moment and levels are left out. Its PAW file is pslibrary's, regenerated with an added f projector that was set by agreement with VASP.", "The gap in r²SCAN is usually too narrow, but the 4f levels that are left out, above all Pr's and Tb's, can really lie inside a wide gap, and make the real one narrower still.", "The ground state's values with spin–orbit coupling are our DFT code's without it, plus the changes that VASP finds in r²SCAN, since our DFT code can't add it with our PAW files that hold 4f electrons in the core."], "structure": {"cell": {"a": 7.03, "b": 14.463, "c": 7.221}, "sites": [["Nd", "4d", 0.1486, 0.0476, 0.25], ["V", "4c", 0.4645, 0.25, 0], ["V", "4d", 0.1804, 0.7715, 0.25], ["I", "4d", 0.2971, 0.4445, 0.25], ["O", "4c", 0.7397, 0.25, 0], ["O", "4d", 0.0108, 0.6942, 0.25], ["O", "4d", 0.083, 0.8751, 0.25], ["O", "4d", 0.4682, 0.779, 0.25], ["O", "4d", 0.4749, 0.9993, 0.25], ["O", "8e", 0.1741, 0.5109, 0.0704], ["O", "8e", 0.3309, 0.1584, 0.0446]], "relaxed_in": "r²SCAN", "starting_structure": "a measured one from the Crystallography Open Database"}, "values": {"filled_shells": {"Nd 5d": {"electrons_per_atom": 1.1, "centre_eV": -2.95, "lower_mark_eV": -5.3, "upper_mark_eV": -1.1}, "V 3d": {"electrons_per_atom": 2.9, "centre_eV": -3.18, "lower_mark_eV": -4.8, "upper_mark_eV": -1.5}, "I 5p": {"electrons_per_atom": 2.2, "centre_eV": -4.92, "lower_mark_eV": -6.4, "upper_mark_eV": -1.8}, "O 2p": {"electrons_per_atom": 4.8, "centre_eV": -2.16, "lower_mark_eV": -4.7, "upper_mark_eV": -0.5}}, "shares_within_0.3_eV_of_the_valence_band_top_percent": {"O 2p": 85, "I 5p": 4, "V 3d": 3, "the rest": 7}, "shares_within_0.3_eV_of_the_conduction_band_bottom_percent": {"V 3d": 75, "O 2p": 17, "I 5p": 2, "Nd 5d": 2, "the rest": 3}, "shares_of_the_highest_filled_state_percent": {"O 2p": 84, "I 5p": 5, "V 3d": 4, "the rest": 8}, "shares_of_the_lowest_empty_state_percent": {"V 3d": 77, "O 2p": 15, "I 5p": 2, "Nd 5d": 2, "the rest": 3}}, "ground_state": {"method": "r²SCAN", "program": "our DFT code", "energy_above_hull_meV_per_atom": 0, "magnetic_order_without_4f_moments": "none"}, "run_times": {"this_property": ["Our DFT code, r²SCAN single point with density of states (52 atoms, 48 k-points, 256-point k-mesh for the density of states): 6.5 min on 16 vCPUs (Intel Xeon)."]}}